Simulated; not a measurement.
{"formula": "La3Ir2Ga4", "space_group": "C2/m", "property": "Mössbauer parameters", "of": {"nucleus": "193Ir"}, "method": {"name": "r²SCAN", "program": "dft", "known_error": "These runs use's own PAW data, which differ from the ground state's."}, "notes": ["Spin–orbit coupling is left out, which can move the gradients at and beside Ir. In our tests it moved some heavy elements' by next to nothing, and Bi's in Bi₂Se₃ by over half."], "values": {"sites": {"Ir": {"isomer_shift_mm_per_s": 1.26, "quadrupole_splitting_mm_per_s": 6.24, "Vzz_1e21_V_per_m2": 38.2, "asymmetry": 0.6, "Vzz_axis": "at 89° to its shortest bond (to Ga)"}}}, "structure": {"cell": {"a": 11.559, "b": 4.232, "c": 8.752, "beta": 108.22}, "sites": [["La", "2a", 0, 0, 0], ["La", "4i", 0.3173, 0, 0.3557], ["Ir", "4i", 0.389, 0, 0.7295], ["Ga", "4i", 0.029, 0, 0.3626], ["Ga", "4i", 0.2635, 0, 0.9261]], "relaxed_in": "r²SCAN", "starting_structure": "a calculated one from the Alexandria database"}, "ground_state": {"method": "r²SCAN", "program": "dft", "energy_above_hull_meV_per_atom": 42, "magnetic_order": "none"}, "notes_on_the_results": {"notes": ["The parameters are for atoms at rest. Velocities are for the γ ray of 73 keV. The splitting has the sign of eQVzz, for the ground level's tabulated quadrupole moment Q of +751 mb (Stone, IAEA, INDC(NDS)-0833, 2021).", "By Löwdin's projections in the DFT code, Ir's d orbitals hold 8.11 electrons, and dxy + dx²−y² − (dxz + dyz)/2 − dz² is −0.10, with z along the axis of Vzz. These counts move charge from anions to cations, so they compare only between sites with like neighbours, and to about 0.03 electron. A positive imbalance makes Vzz more positive, but uneven p orbitals, which aren't counted, often outweigh it.", "The isomer shift is against Ir metal, from the density at the nucleus by a straight line that is fitted to the measured shifts of 7 sites. So few sites make the known error itself unsure, and five of them are complex ions, which we calculated in salts of our own choice."]}, "run_times": {"this_property": ["r²SCAN single point with electric field gradients (9 atoms, 1,920 k-points): 80 s on 16 vCPUs (Intel Xeon).", "r²SCAN single point with electric field gradients on a coarser k-mesh as a check (9 atoms, 972 k-points): 1.7 min on 4 vCPUs (Intel Xeon).", "r²SCAN single point (9 atoms, 480 k-points): 17 s on 16 vCPUs (AMD EPYC).", "Together these used 33 vCPU-minutes."]}}